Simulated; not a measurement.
{"material": "amorphous SiO₂/largely crystalline HfO₂ with an oxide layer of 75% Ta and 25% Pr", "family": "dipole layers between amorphous silica and largely crystalline hafnia", "design": {"dopant": "Pr", "codopant": "Ta", "share": 75}, "added_cations_1e14_per_cm2": {"Pr": 1.81, "Ta": 5.44}, "method": "Learned potentials made this structure. NEP89 quenched the two films, and PET-MAD relaxed them, and then, with every mass set to 25 u, melted the middle of the stack at 5000 K, held it at 3200 K for 4.5 ps, cooled it to 1400 K in 9 ps and then to 100 K, and relaxed it. r²SCAN in our DFT code at 500 eV (PAW, Γ point, dipole correction) then relaxed it for up to 12 steps, towards 0.12 eV/Å. Atoms tagged 0 stayed where the potentials put them, and those tagged 2 moved as one body. The undoped stacks' and crystalline oxides' values were calculated beforehand in our DFT code, with the same PAW files. A threshold shift is the vacuum step of a blank, which is the same stack with a layer of HfO₂, less this stack's. The learned potential is poor for open 4f shells, so it melted La in place of Pr, and only the DFT relaxation tells the two apart. There Pr is trivalent, with its 4f electrons held in the core, so their levels are left out of the gap.", "check_against_measurements": "This method missed its check: for six elements, differences between mean shifts were 0.32 V off, where 0.25 was allowed and predicting no change gives 0.44. That supports a large change's direction, and not its size. The other quantities are unchecked. No measured shift was compared for Pr.", "limits": "There is no silicon channel, gate metal or fixed charge, and the layer was put at the interface by hand. The potentials have no explicit long-range electrostatics. PET-MAD's energies favour large dipoles more than r²SCAN's do, so it probably exaggerates differences between layers. The slab's free faces can set its gap. The melt's height is fixed by an assumed volume for each oxide, which the added thickness mostly repeats.", "note": "This is one small glass. Its step scatters from glass to glass by 0.6 to 1.2 V, depending on the layer, so only the mean of many is a prediction. A state's shares are as our DFT code divides it among the atoms, and another division would give other shares.", "caution": "Some of these results are doubtful; see the notes after them.", "zero_of_the_shifts": "The blank only adds HfO₂ to HfO₂, which should shift nothing, yet its vacuum step lies 0.26 ± 0.05 V from that of the stack with no layer, for an unknown cause. So the zero of these shifts is unsure by about that much, and those from the blank were mostly more negative than the measured ones. This layer's mean shift is negative from the blank and positive from the stack with no layer, so the calculation doesn't show which way it moves a threshold.", "threshold_shift_of_all_cells_V": {"mean": -0.26, "standard_error": 0.074, "cells": 127, "mean_from_the_stack_with_no_layer": 0.009}, "r2SCAN": {"vacuum_step_hafnia_less_silica_eV": -0.359, "slab_gap_eV": 3.518, "highest_filled_state_shares": {"O": 0.94, "Si": 0.0, "Hf": 0.05, "Ta": 0.01, "Pr": 0.0}, "lowest_empty_state_shares": {"O": 0.35, "Si": 0.02, "Hf": 0.1, "Ta": 0.53, "Pr": 0.01}, "threshold_shift_V": -0.907, "largest_force_left_eV_per_angstrom": 0.072, "dopants": {"Pr": {"effective_coordination_number": 6.16, "oxygen_bond_angstrom": 2.421, "share_of_its_oxygens_on_Si": 0.07, "share_of_its_oxygens_on_Hf": 0.71}, "Ta": {"effective_coordination_number": 4.69, "oxygen_bond_angstrom": 1.91, "share_of_its_oxygens_on_Si": 0.22, "share_of_its_oxygens_on_Hf": 0.59}}, "Si_O_Si_bridges": 45, "oxygens_on_one_Si": 7, "O_O_bonds": 0}, "structure_from_the_learned_potentials": {"cell_angstrom": [10.5, 10.5, 30.0], "elements": "O O Si O O O O O O Si Si O Si Si Si O O O Si O O O Si O O O Si Si O O Si O O O Si O Si O O Si O O O O O Si O Si O Si Si O O Si Si Si O O O O O Si O O O O Si Si O O O O Hf O O Hf Hf O O Hf O O O Hf O O O O O O O O O Hf O O O Hf Hf O O Hf O Hf O O Hf O Hf O Hf O O O Hf O Hf Hf O O O O O Hf Hf O Hf Hf Hf Hf O O O O O O Hf O O O O Hf O O O Ta Pr O O Ta O O Ta O O O Pr O O O O Ta Ta O O O O Ta O O", "tags": "01111011100000101111101111100001011011100010001001100011011011101101010121122121111122211211222211222111122221212111122222112112111111221122222211111111111111111111111111", "positions_angstrom": [[4.499, 5.243, 8.192], [1.878, 2.815, 10.066], [6.826, 5.376, 11.337], [8.778, 7.976, 12.396], [5.925, 1.514, 16.014], [5.368, 9.921, 8.022], [6.955, 5.849, 12.908], [1.4, 9.058, 13.837], [9.982, 5.493, 10.88], [0.792, 3.009, 8.843], [7.914, 2.068, 6.568], [8.447, 5.785, 8.702], [2.76, 0.124, 5.828], [0.438, 2.083, 6.058], [8.968, 6.418, 10.018], [2.792, 8.955, 5.415], [1.527, 4.283, 12.46], [0.39, 9.206, 11.547], [0.065, 5.228, 12.416], [7.497, 6.675, 10.668], [1.778, 1.415, 13.939], [0.823, 3.657, 5.673], [3.938, 8.506, 10.818], [6.263, 0.937, 10.059], [9.676, 7.826, 9.811], [8.46, 1.71, 11.399], [5.536, 9.866, 12.937], [3.788, 9.513, 8.216], [1.086, 4.467, 8.124], [6.609, 2.054, 5.563], [2.963, 7.455, 6.245], [4.427, 7.252, 9.949], [4.731, 3.863, 5.938], [6.956, 0.06, 12.594], [4.297, 5.671, 9.744], [4.02, 1.155, 5.41], [2.501, 3.822, 11.197], [0.852, 6.707, 12.631], [5.23, 9.053, 11.593], [8.201, 5.135, 7.245], [9.337, 1.757, 5.815], [6.716, 5.608, 6.676], [9.686, 3.622, 12.432], [8.079, 3.522, 7.272], [2.84, 0.066, 7.447], [6.01, 0.874, 8.438], [5.37, 5.048, 10.785], [5.057, 2.26, 6.096], [9.622, 5.495, 6.474], [8.995, 3.169, 11.026], [7.46, 0.515, 11.108], [3.342, 8.028, 7.722], [1.396, 0.926, 5.368], [5.08, 5.308, 6.663], [1.325, 8.228, 12.474], [8.237, 6.799, 13.374], [7.493, 1.018, 7.759], [4.584, 0.675, 13.174], [3.864, 3.021, 14.804], [1.676, 6.366, 6.262], [2.898, 5.14, 10.347], [9.409, 8.77, 11.104], [9.873, 3.038, 9.665], [4.261, 6.503, 5.865], [3.425, 9.63, 9.785], [7.658, 4.072, 10.871], [0.707, 5.04, 6.612], [1.585, 10.437, 14.656], [0.707, 1.94, 7.64], [3.808, 3.165, 11.95], [5.08, 1.998, 7.709], [8.375, 9.839, 10.522], [9.021, 4.747, 23.093], [7.083, 5.318, 18.976], [5.646, 2.431, 20.752], [3.77, 2.16, 24.199], [7.27, 2.161, 24.201], [2.829, 7.433, 16.206], [5.519, 6.109, 24.574], [2.565, 5.883, 17.428], [5.533, 10.283, 21.004], [5.307, 7.63, 20.674], [7.978, 4.782, 15.847], [7.003, 6.587, 20.48], [0.266, 8.883, 22.817], [9.022, 3.305, 24.623], [3.769, 8.882, 22.814], [1.724, 2.249, 16.496], [5.45, 5.081, 20.959], [3.774, 6.161, 22.615], [8.556, 9.966, 20.815], [2.824, 8.143, 11.888], [7.264, 8.881, 22.816], [9.014, 9.995, 23.1], [7.268, 6.163, 22.615], [9.015, 0.861, 24.573], [1.361, 0.047, 18.248], [0.397, 6.471, 20.461], [5.517, 9.999, 23.103], [7.274, 3.632, 22.807], [2.019, 3.302, 24.617], [0.065, 1.184, 17.276], [6.987, 8.15, 18.803], [8.485, 3.575, 14.516], [8.904, 2.154, 20.801], [0.27, 6.163, 22.614], [5.522, 4.749, 23.092], [5.518, 0.864, 24.58], [0.266, 7.406, 24.203], [7.922, 7.527, 14.745], [3.768, 7.407, 24.203], [4.023, 5.352, 18.725], [9.014, 8.551, 24.628], [4.061, 2.669, 18.8], [8.91, 8.93, 19.177], [0.923, 5.843, 18.509], [5.597, 3.847, 19.283], [0.268, 2.159, 24.197], [2.018, 6.107, 24.57], [3.772, 3.631, 22.805], [2.018, 0.86, 24.57], [0.266, 0.912, 22.614], [5.299, 8.894, 14.186], [7.274, 1.139, 20.524], [7.264, 7.406, 24.204], [0.333, 8.376, 19.259], [0.14, 2.963, 20.536], [2.018, 9.994, 23.098], [5.265, 9.193, 19.302], [3.623, 6.38, 20.524], [3.448, 7.98, 18.921], [8.914, 7.238, 20.462], [9.682, 4.761, 20.644], [10.433, 2.855, 18.531], [3.776, 0.912, 22.616], [2.018, 8.55, 24.626], [3.723, 1.482, 20.593], [2.04, 7.648, 20.882], [7.265, 0.912, 22.617], [0.27, 3.632, 22.803], [5.515, 8.554, 24.632], [2.022, 4.746, 23.092], [9.018, 6.109, 24.572], [5.52, 3.307, 24.618], [5.624, 7.227, 16.352], [7.423, 7.89, 16.504], [3.81, 1.258, 17.054], [3.683, 0.044, 19.157], [2.127, 10.258, 21.033], [1.752, 3.174, 14.905], [1.995, 5.1, 20.975], [0.33, 0.073, 15.635], [2.045, 9.249, 19.504], [4.838, 9.54, 17.19], [7.462, 9.716, 16.421], [9.026, 0.257, 18.164], [9.052, 4.721, 17.867], [6.627, 3.041, 13.562], [2.03, 2.374, 20.718], [8.724, 2.08, 16.1], [2.282, 4.744, 15.886], [4.862, 2.505, 13.377], [7.327, 1.154, 17.12], [6.496, 0.311, 18.741], [7.138, 2.709, 18.371], [8.912, 7.307, 17.45], [10.479, 3.616, 14.886], [4.264, 8.533, 15.789], [9.378, 5.634, 13.586], [3.029, 10.107, 15.41]]}, "structure_after_r2SCAN": {"cell_angstrom": [10.5, 10.5, 30.0], "elements": "O O Si O O O O O O Si Si O Si Si Si O O O Si O O O Si O O O Si Si O O Si O O O Si O Si O O Si O O O O O Si O Si O Si Si O O Si Si Si O O O O O Si O O O O Si Si O O O O Hf O O Hf Hf O O Hf O O O Hf O O O O O O O O O Hf O O O Hf Hf O O Hf O Hf O O Hf O Hf O Hf O O O Hf O Hf Hf O O O O O Hf Hf O Hf Hf Hf Hf O O O O O O Hf O O O O Hf O O O Ta Pr O O Ta O O Ta O O O Pr O O O O Ta Ta O O O O Ta O O", "tags": "01111011100000101111101111100001011011100010001001100011011011101101010121122121111122211211222211222111122221212111122222112112111111221122222211111111111111111111111111", "positions_angstrom": [[4.499, 5.243, 8.192], [1.862, 2.847, 10.083], [6.801, 5.466, 11.31], [8.748, 8.057, 12.333], [5.767, 1.638, 16.01], [5.368, 9.921, 8.022], [6.942, 5.959, 12.872], [1.322, 9.266, 13.8], [9.955, 5.662, 10.878], [0.792, 3.009, 8.843], [7.914, 2.068, 6.568], [8.447, 5.785, 8.702], [2.76, 0.124, 5.828], [0.438, 2.083, 6.058], [8.91, 6.522, 9.988], [2.792, 8.955, 5.415], [1.477, 4.414, 12.436], [0.379, 9.261, 11.477], [0.014, 5.359, 12.414], [7.417, 6.771, 10.594], [1.696, 1.613, 13.915], [0.823, 3.657, 5.673], [3.906, 8.542, 10.84], [6.232, 0.981, 10.054], [9.577, 7.943, 9.731], [8.384, 1.832, 11.433], [5.461, 9.979, 12.947], [3.788, 9.513, 8.216], [1.086, 4.467, 8.124], [6.609, 2.054, 5.563], [2.963, 7.455, 6.245], [4.393, 7.288, 9.964], [4.731, 3.863, 5.938], [6.902, 0.132, 12.6], [4.274, 5.706, 9.739], [4.02, 1.155, 5.41], [2.455, 3.896, 11.202], [0.808, 6.828, 12.696], [5.18, 9.099, 11.635], [8.201, 5.135, 7.245], [9.337, 1.757, 5.815], [6.716, 5.608, 6.676], [9.65, 3.767, 12.402], [8.079, 3.522, 7.272], [2.84, 0.066, 7.447], [6.01, 0.874, 8.438], [5.344, 5.094, 10.787], [5.057, 2.26, 6.096], [9.622, 5.495, 6.474], [8.97, 3.259, 11.018], [7.422, 0.609, 11.131], [3.342, 8.028, 7.722], [1.396, 0.926, 5.368], [5.08, 5.308, 6.663], [1.284, 8.345, 12.491], [8.199, 6.932, 13.366], [7.493, 1.018, 7.759], [4.511, 0.796, 13.121], [3.767, 3.185, 14.841], [1.676, 6.366, 6.262], [2.863, 5.186, 10.315], [9.386, 8.865, 11.055], [9.866, 3.083, 9.667], [4.261, 6.503, 5.865], [3.414, 9.652, 9.778], [7.651, 4.182, 10.825], [0.707, 5.04, 6.612], [1.474, 10.644, 14.642], [0.707, 1.94, 7.64], [3.752, 3.273, 11.98], [5.08, 1.998, 7.709], [8.372, 9.976, 10.525], [8.736, 5.142, 23.115], [6.854, 5.585, 19.038], [5.389, 2.8, 20.768], [3.484, 2.555, 24.22], [6.984, 2.556, 24.222], [2.682, 7.658, 16.216], [5.233, 6.504, 24.595], [2.308, 6.134, 17.427], [5.254, 10.667, 21.027], [5.047, 7.972, 20.742], [7.861, 4.999, 15.836], [6.745, 6.919, 20.489], [-0.02, 9.278, 22.839], [8.737, 3.699, 24.644], [3.484, 9.277, 22.836], [1.633, 2.456, 16.477], [5.152, 5.433, 20.968], [3.488, 6.556, 22.637], [8.309, 10.353, 20.855], [2.782, 8.209, 11.908], [6.978, 9.276, 22.837], [8.729, 10.39, 23.122], [6.982, 6.557, 22.637], [8.73, 1.256, 24.594], [1.193, 0.328, 18.192], [0.118, 6.853, 20.465], [5.232, 10.394, 23.125], [6.989, 4.027, 22.828], [1.733, 3.697, 24.638], [-0.086, 1.47, 17.228], [6.747, 8.406, 18.884], [8.378, 3.775, 14.541], [8.646, 2.547, 20.791], [-0.016, 6.558, 22.635], [5.237, 5.144, 23.113], [5.233, 1.259, 24.601], [-0.019, 7.801, 24.225], [7.841, 7.716, 14.699], [3.483, 7.802, 24.225], [3.748, 5.655, 18.744], [8.728, 8.945, 24.649], [3.832, 2.956, 18.785], [8.612, 9.3, 19.238], [0.657, 6.187, 18.492], [5.321, 4.181, 19.295], [-0.018, 2.554, 24.219], [1.732, 6.502, 24.591], [3.486, 4.026, 22.827], [1.732, 1.255, 24.592], [-0.02, 1.307, 22.636], [5.212, 9.078, 14.244], [7.019, 1.524, 20.567], [6.979, 7.801, 24.226], [0.043, 8.765, 19.309], [-0.084, 3.317, 20.542], [1.732, 10.389, 23.12], [5.043, 9.496, 19.368], [3.356, 6.72, 20.547], [3.208, 8.294, 18.964], [8.647, 7.608, 20.536], [9.456, 5.117, 20.562], [10.26, 3.141, 18.524], [3.49, 1.307, 22.638], [1.732, 8.945, 24.648], [3.47, 1.813, 20.597], [1.77, 8.004, 20.9], [6.98, 1.307, 22.638], [-0.016, 4.027, 22.825], [5.229, 8.948, 24.654], [1.736, 5.141, 23.113], [8.733, 6.504, 24.593], [5.235, 3.701, 24.64], [5.494, 7.443, 16.381], [7.296, 8.086, 16.46], [3.662, 1.459, 17.078], [3.467, 0.348, 19.18], [1.872, 10.625, 21.034], [1.666, 3.373, 14.888], [1.716, 5.468, 20.994], [0.199, 0.316, 15.596], [1.805, 9.573, 19.532], [4.658, 9.762, 17.253], [7.33, 9.911, 16.489], [8.882, 0.564, 18.15], [8.834, 4.999, 17.952], [6.529, 3.18, 13.586], [1.798, 2.736, 20.742], [8.551, 2.296, 16.097], [2.119, 4.966, 15.888], [4.778, 2.619, 13.431], [7.168, 1.41, 17.166], [6.384, 0.542, 18.8], [6.877, 2.984, 18.344], [8.679, 7.481, 17.516], [10.375, 3.741, 14.883], [4.13, 8.752, 15.837], [9.333, 5.766, 13.6], [2.905, 10.323, 15.42]]}, "notes_on_the_results": {"known_limit": "Where our DFT code holds a lanthanide's 4f shell in the core, it uses pslibrary's PAW files with an added f projector. That projector was set by agreement with VASP, so a repeat in VASP isn't wholly independent. "}, "run_times": ["melt and quench of 2 cells with the learned potential PET-MAD, 64 runs (170 atoms): 3,091 to 5,997 s each on 4 vCPUs (AMD EPYC, Intel Xeon).", "r²SCAN relaxation in our DFT code, 128 runs (170 atoms): 136 to 836 s each on 16 vCPUs (AMD EPYC, Intel Xeon).", "HSE06 single point in our DFT code, 4 runs (170 atoms): 491 to 578 s each on 16 vCPUs (AMD EPYC)."]}